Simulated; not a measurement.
{"material": "amorphous Si₇₂Al₂₈ oxide", "nominal_atomic_percent": {"Al": 9.79, "O": 65.03, "Si": 25.17}, "how_its_cells_were_made": "The learned potential PET-MAD-S 1.6 cooled 6 melts of about 102 atoms (starting temperature 4100 to 4500 K) at 90 to 99 K/ps, with its pressure corrected to DFT's, to 45% of their starting temperature, and then to 300 K in a few ps. VASP, in r²SCAN+rVV10 without spin, then relaxed each glass's atoms and volume at 0 K. Springs kept the hot anions from pairing. So fast a quench leaves more disorder than a real glass has, and the composition may really crystallise or unmix.", "cell": "Number 3 of 6. One cell's values scatter about the glass's.", "atoms_in_the_cell": {"Al": 10, "O": 67, "Si": 26}, "structure": {"method": "A learned potential's quench, last relaxed in r²SCAN+rVV10 by our DFT code.", "cubic_cell_side_angstrom": 11.34, "positions_angstrom": {"Al": [[5.14, 9.96, 5.64], [4.69, 6.95, 9.11], [1.9, 8.44, 2.95], [6.75, 3.06, 5.4], [9.6, 10.13, 10.01], [9.09, 2.71, 2.64], [2.48, 7.88, 10.22], [2.55, 5.56, 3.7], [3.33, 9.39, 7.65], [4.0, 7.55, 4.87]], "O": [[3.6, 2.63, 0.26], [5.09, 1.59, 2.08], [10.52, 10.25, 5.59], [4.47, 1.78, 6.89], [2.94, 8.75, 0.25], [7.81, 1.82, 6.01], [5.71, 3.6, 10.25], [3.11, 7.23, 3.33], [1.17, 4.78, 10.36], [8.83, 11.06, 7.36], [1.05, 8.85, 4.4], [8.99, 5.71, 6.74], [6.74, 6.91, 6.78], [4.06, 8.62, 6.25], [3.31, 3.69, 9.23], [0.99, 5.08, 3.19], [2.86, 2.12, 4.85], [10.17, 5.37, 0.09], [6.44, 10.95, 3.19], [0.18, 4.85, 5.63], [10.49, 9.38, 8.25], [7.44, 8.56, 2.64], [10.33, 9.49, 0.16], [0.39, 7.25, 6.96], [1.63, 9.53, 7.55], [6.21, 4.19, 6.59], [7.63, 1.93, 3.05], [8.83, 8.47, 6.43], [3.23, 6.21, 10.01], [7.65, 4.7, 0.3], [8.25, 7.29, 0.02], [0.52, 2.65, 4.03], [9.69, 2.01, 1.22], [1.78, 5.25, 7.82], [5.3, 8.81, 4.19], [6.6, 0.85, 8.13], [4.46, 10.69, 7.71], [0.63, 8.08, 1.77], [6.15, 6.32, 2.74], [5.15, 9.36, 1.53], [6.67, 10.67, 5.98], [9.81, 3.95, 3.59], [3.62, 0.01, 0.59], [6.19, 7.37, 9.76], [4.45, 1.37, 9.5], [5.56, 1.82, 4.59], [4.02, 11.14, 5.04], [1.05, 0.19, 4.24], [2.75, 9.88, 2.53], [8.07, 9.37, 9.77], [8.77, 6.21, 2.19], [10.43, 5.03, 8.81], [2.38, 1.58, 2.36], [2.43, 6.18, 5.43], [4.58, 5.94, 7.74], [6.61, 4.14, 4.02], [10.62, 2.95, 10.35], [8.04, 2.37, 10.52], [0.9, 7.9, 9.54], [7.85, 4.54, 8.99], [8.7, 7.03, 8.88], [4.0, 4.67, 3.26], [5.07, 6.08, 5.09], [9.81, 0.46, 10.28], [8.1, 6.84, 4.54], [10.65, 10.12, 2.86], [3.68, 8.39, 9.01]], "Si": [[7.62, 6.98, 3.02], [5.46, 5.17, 3.66], [4.29, 2.83, 10.16], [11.34, 4.2, 4.11], [6.07, 9.41, 2.85], [5.68, 5.68, 6.63], [8.97, 5.53, 8.35], [7.3, 3.78, 10.32], [1.71, 1.6, 3.83], [1.17, 5.88, 6.46], [4.15, 1.34, 5.37], [10.93, 4.52, 10.26], [4.99, 0.81, 8.1], [7.72, 7.82, 9.92], [6.22, 1.2, 3.15], [0.57, 8.45, 8.07], [10.92, 9.23, 1.56], [8.21, 7.01, 6.12], [3.62, 9.84, 1.19], [9.63, 9.78, 6.84], [0.19, 10.18, 4.33], [7.48, 0.46, 6.81], [2.36, 4.98, 9.3], [9.55, 1.88, 10.95], [8.73, 5.88, 0.61], [3.64, 1.44, 1.35]]}}, "density": {"method": "The volume that VASP's r²SCAN+rVV10 gave after the learned potential's quench.", "known_error": "It was 4% from the measured density (root mean square) in 45 oxide glasses and dense films.", "g_per_cm3": 2.36}, "thermal_conductivity": {"method": "Calculated by the harmonic theory of Allen and Feldman, in r²SCAN+rVV10 without spin, by our plane-wave PAW DFT code. That relaxed the cell's atoms again at its volume, to 0.003 eV/Å, and found its force constants by perturbation theory, at 500 eV and Γ. They were interpolated to 4×4×4 wavevectors, with the long-ranged forces of the Born charges. A mode's diffusivity sums its couplings to the others by the heat flux, and we gave that sum's delta function a Gaussian's standard deviation of 1.4 meV, which is four spacings of the lower half of the modes. The modes have Bose–Einstein statistics, and the structure is frozen at every temperature. Anharmonicity, the long free paths of sound waves, any electrons' heat and a film's interfaces are left out.", "known_error": "It usually reads low, and it failed its check on films. For about 55 bulk oxide glasses at room temperature, it gave a median 0.8 of the measured value, and 0.65 to 1.1 for eight in ten. About a quarter of those were measured as diffusivities, which we multiplied by our own heat capacities. For 19 oxide and nitride films the median was 0.8 too, but that range was 0.5 to 1.6, and it predicted the changes between one laboratory's films no better than assuming none. In–Zn and In–Ga–Zn oxides read 0.45 to 0.75, and no oxide of Hf or Zr could be checked. Other temperatures are nearly unchecked, and the cold values can be much lower still, as Si₃N₄'s was at 100 K.", "at_300_k_w_per_m_k": 0.836, "along_x_y_and_z_at_300_k_w_per_m_k": [0.819, 0.931, 0.759], "by_temperature_w_per_m_k": {"100 K": 0.391, "150 K": 0.559, "200 K": 0.68, "250 K": 0.769, "300 K": 0.836, "400 K": 0.929, "500 K": 0.987, "600 K": 1.02}}, "dielectric_response": {"method": "Perturbation theory in r²SCAN+rVV10 by our DFT code, on a shifted 2×2×2 mesh, with the ions' part from the harmonic modes at Γ. One soft mode can dominate that part in a cell.", "known_error": "These weren't themselves checked against measurements. In 356 oxide cells both constants were a median 2% above those of a method in VASP, whose static constant erred by about 25% against measured oxides. That one was 1.6 to 1.8 times too high for five of nine films with much La or Zr, and only 0.4 to 0.6 of the four highest measured constants, those of Nb₂O₅, SrTa₂O₆, LaLuO₃ and a bismuth borate.", "electronic_dielectric_constant": 2.25, "static_dielectric_constant": 4.88, "mean_born_charges_e": {"Al": 2.64, "O": -1.62, "Si": 3.16}}, "run_times": ["r²SCAN+rVV10 relaxation, perturbation theory with a field and Allen–Feldman sums in our DFT code (103 atoms): 566 s on 16 vCPUs (AMD EPYC)."]}